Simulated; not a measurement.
{"formula": "Tl2PbZrSe4", "space_group": "C2/c", "property": "relaxed structure and formation energy", "method": {"name": "r²SCAN+rVV10", "program": "dft"}, "notes": ["A learned potential took the relaxation's first steps, and DFT finished it. No distortion of lower symmetry was looked for, except any that an order of spins or orbitals brings, so the crystal may be unstable against one.", "The values with spin–orbit coupling rest on a further run, with no atom moved. All the others leave it out. In our tests on four compounds of Pb, formation energies lay 0.12 eV per atom below measured enthalpies on average without the coupling, and 0.03 below with it.", "The hull is built from a list of measured and predicted phases of these elements, in the same method. Most of those were relaxed by a learned potential and then loosely by DFT, which in a few left the potential's cell as it was.", "In our tests the cohesive energies of 22 transition metals missed by 0.4 eV per atom on average, and a compound carries its elements' errors in proportion.", "Without spin–orbit coupling, which lowers free atoms of Tl, Pb, Bi and Po, the cohesive energy is too high.", "A label such as Se1 counts that element's sites, in the structure's order.", "The formation energy is relative to hcp Tl, fcc Pb, ω-Zr (lower in r²SCAN+rVV10 than its usual form) and trigonal Se.", "Our list of phases has no other structure of this formula, so none was compared.", "Without spin–orbit coupling, the gap in r²SCAN+rVV10 of a compound of Pb, Bi or Po can be far wider than the real one, as it is in PbTe and Bi₂Te₃.", "With spin–orbit coupling a gap in r²SCAN+rVV10 is usually too narrow, so it needn't be nearer the real one than the gap without."], "structure": {"cell": {"a": 15.898, "b": 8.495, "c": 7.043, "beta": 109.02}, "sites": [["Tl", "8f", 0.2482, 0.1258, 0.2303], ["Pb", "4e", 0, 0.8772, 0.25], ["Zr", "4e", 0, 0.3761, 0.25], ["Se", "8f", 0.1002, 0.3954, 0.0032], ["Se", "8f", 0.1091, 0.1554, 0.4685]], "relaxed_in": "r²SCAN+rVV10", "before_relaxation": {"source": "a measured one from the Crystallography Open Database", "space_group": "C2/c", "cell": {"a": 15.906, "b": 8.472, "c": 7.016, "beta": 109.01}, "sites": [["Tl", "8f", 0.2482, 0.1258, 0.2297], ["Pb", "4e", 0, 0.8771, 0.25], ["Zr", "4e", 0, 0.3762, 0.25], ["Se", "8f", 0.0999, 0.3955, 0.0032], ["Se", "8f", 0.1089, 0.1556, 0.4679]]}}, "values": {"formation_energy_eV_per_atom": -0.965, "energy_above_hull_meV_per_atom": 0, "cohesive_energy_eV_per_atom": 4.04, "band_gap_eV": 0.86, "gap_is_direct": false, "least_direct_gap_eV": 1.36, "density_g_per_cm3": 7.56, "volume_Å3_per_atom": 28.1, "magnetic_order": "none", "formation_energy_with_spin_orbit_eV_per_atom": -0.903, "band_gap_with_spin_orbit_eV": 0.59, "least_direct_gap_with_spin_orbit_eV": 1.28, "dimensions_of_bonding": 3, "is_polar": false, "nearest_neighbours_Å": {"Zr–Se": 2.67, "Pb–Se": 3.04, "Tl–Se": 3.16}, "neighbours": {"Tl": "6 Se at 3.16 to 3.37 Å [TlSe₆ octahedron, angles 72 to 108°]", "Pb": "6 Se at 3.04 Å [PbSe₆ octahedron, angles 78 to 101°]", "Zr": "6 Se (2 at 2.67, 2 at 2.72 and 2 at 2.76 Å) [ZrSe₆ octahedron, angles 83 to 95°]", "Se1": "2 Zr at 2.72 and 2.76 Å, 1 Pb at 3.04 Å and 3 Tl (1 at 3.20, 1 at 3.30 and 1 at 3.34 Å)", "Se2": "1 Zr at 2.67 Å, 2 Pb at 3.04 Å and 3 Tl (1 at 3.16, 1 at 3.19 and 1 at 3.37 Å)"}, "shortest_distances_of_other_pairs_Å": {"Tl–Tl": 3.89}, "lowest_mixture_of_other_formulas": [{"formula": "Tl2ZrSe3", "space_group": "P2_1/m", "share_of_atoms": 0.75, "formation_energy_eV_per_atom": -1.051, "structure_is_by_analogy": true}, {"formula": "PbSe", "space_group": "Fm-3m", "share_of_atoms": 0.25, "formation_energy_eV_per_atom": -0.669, "structure_is_from": "the Materials Project"}], "energy_above_that_mixture_meV_per_atom": -10}, "measured": ["Measured at an unlisted temperature: a = 15.906 Å, b = 8.472 Å, c = 7.016 Å and β = 109.01° (Sankar et al., Inorganic Chemistry, 2013; COD 4337050). The relaxed volume is 0.6% larger. In the measured cell, the relaxed fractional coordinates put every atom within 0.01 Å of its measured place.", "Measured: volume 27.93 Å³/atom (296 K, diffraction)."], "notes_on_the_results": {"notes": ["Through its 6 Se, Tl shares edges with 6 Tl, 3 Pb and 3 Zr, and corners with 3 Pb and 3 Zr. Through its 6 Se, Pb shares edges with 6 Tl, 2 Pb and 4 Zr, and corners with 6 Tl. Through its 6 Se, Zr shares edges with 6 Tl, 4 Pb and 2 Zr, and corners with 6 Tl.", "The relaxed crystal is itself among the listed phases, one from the Materials Project, and the Materials Project or the COD lists a sample in its space group.", "No moments survive from a start with parallel spins.", "The band gap is indirect, from the zone-boundary point k = (1, 0, 0) to Γ. The least direct gap lies at the zone-boundary point k = (1, 0, 0). Here k is in the reciprocal axes of the conventional cell."], "on_the_method": {"known_error": "On compounds with a large volume per atom in our tests, it missed measured formation enthalpies by 0.06 eV per atom and volumes by 1.7% on average. Its competing phases and elements may have used any of our builds. Put on one zero, their energies agreed within 0.13 meV per atom in nine of ten, but about one magnetic run in fifty ended in another state."}}, "run_times": {"relaxation_and_ground_state": ["r²SCAN+rVV10 single point, 3 runs (16 atoms): from 11 s (16 k-points) to 34 s (24 k-points, spin-polarised) on 4 vCPUs (Intel Xeon), summing to 72 s.", "r²SCAN+rVV10 relaxation (16 atoms, 48 k-points, 7 steps): 51 s on 4 vCPUs (Intel Xeon 6975P-C).", "r²SCAN+rVV10 relaxation (16 atoms, 100 k-points, 2 steps): 3 s on one H100 GPU.", "r²SCAN+rVV10 single point with band energies (16 atoms, 24 k-points, bands at 77 k-points): 12 s on 16 vCPUs (AMD EPYC).", "r²SCAN+rVV10 single point with band energies (16 atoms, 24 k-points, bands at 21 k-points): 19 s on 4 vCPUs (AMD EPYC 9R45).", "r²SCAN+rVV10+SOC single point with band energies (16 atoms, 16 k-points, bands at 10 k-points): 46 s on 4 vCPUs (Intel Xeon 6975P-C).", "r²SCAN+rVV10+SOC single point with band energies (16 atoms, 16 k-points, with a search for the band edges over many further k-points): 27 s on 16 vCPUs (AMD EPYC).", "Together these used 23 vCPU-minutes and 3 s of an H100."]}}